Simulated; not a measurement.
{"formula": "CaAs2S4", "space_group": "P1", "property": "refractive index and optical absorption", "method": {"name": "r²SCAN+rVV10 by independent particles, moved to HSE06's gap, without excitons, local fields, phonons or spin–orbit coupling", "program": "dft", "known_error": "In our tests on 54 crystals with direct gaps over 1.2 eV, it missed the refractive index measured below the gap by 3% on average, while Abbe numbers were about a quarter too high, and absorption near the edge was often only half the measured."}, "notes": ["The onsets share the error of HSE06's gap. In our tests on 150 semiconductors to which it gave 1 to 4 eV, HSE06 missed the measured gap by 0.3 eV on average, and was up to about 1 eV too narrow in ionic ones.", "Coordinates of k are in the reciprocal axes of the conventional cell.", "The remaining notes are on the crystal's structure and ground state.", "The gap in r²SCAN+rVV10 is typically 20 to 30% too narrow, by our tests."], "caution": "Some of these results are doubtful; see the notes after them.", "values": {"refractive_index_at_long_wavelengths": 2.76, "electronic_permittivity": 7.63, "refractive_index_at_589_nm": 3.23, "refractive_index_at_589_nm_by_polarisation": {"at 15° from b": 2.74, "nearly perpendicular to the ab plane": 3.22, "at 14° from a": 3.69}, "birefringence_at_long_wavelengths": 0.456, "birefringence_at_589_nm": 0.942, "abbe_number": null, "onset_of_direct_absorption_at_1_per_μm_eV": 1.99, "onset_above_band_gap_eV": 0.04, "onset_of_direct_absorption_at_10_per_μm_eV": 2.61, "direct_absorption_at_589_nm_per_μm": 4.4, "efficiency_of_an_ideal_solar_cell_0.5_μm_thick_by_direct_absorption_percent": 22.1}, "structure": {"cell": {"a": 5.497, "b": 5.642, "c": 5.742, "alpha": 103.72, "beta": 107.04, "gamma": 91.25}, "sites": [["Ca", "1a", 0, 0, 0], ["As", "1a", 0.2275, 0.7159, 0.5678], ["As", "1a", 0.5769, 0.5596, 0.1315], ["S", "1a", 0.1615, 0.0894, 0.5517], ["S", "1a", 0.5259, 0.9359, 0.0791], ["S", "1a", 0.638, 0.6235, 0.5507], ["S", "1a", 0.9973, 0.5243, 0.1238]], "relaxed_in": "r²SCAN+rVV10", "starting_structure": "a calculated one from the Alexandria database"}, "ground_state": {"method": "r²SCAN+rVV10", "program": "dft", "energy_above_hull_meV_per_atom": 77, "magnetic_order": "none"}, "notes_on_the_results": {"notes": ["Every transition is moved up by 0.50 eV, which makes the least direct gap 1.99 eV, as in HSE06. The band gap in HSE06 is 1.95 eV, and without phonons nothing is absorbed between the two.", "The transition across r²SCAN+rVV10's least direct gap, at a point near k = (0.41, 0.47, −0.2), is allowed: its Kane energy 2|p|²/m is 1.25 eV, as a mean over polarisations.", "Some polarisation reaches 1 per μm at 1.99 eV, and at 2.45 eV all of them do, a spread of 0.46 eV. The first polarisation lies at 6° from a and the last at 9° from b, 84° apart.", "Up to 9 eV, the mean ε₂, smoothed by 0.1 eV, has peaks of 8.3 at 4.2 eV and 8.5 at 5.3 eV.", "Light of 589 nm lies above the direct gap, so the index there is the real part of a complex one, which we haven't tested and which can change fast with the wavelength. The mean index rises by 0.2331 from 656 to 486 nm, for an Abbe number of 9.6, which doesn't count, since the crystal absorbs at or near those wavelengths.", "Sunlight (AM1.5G) offers 15.7 mA/cm² above the band gap of 1.95 eV, of which a film 500 nm thick on a mirror, with no reflection at its front, absorbs 14.5. With only the radiative loss of a perfect absorber with that gap, a film's efficiency would be 22.1%."]}, "run_times": {"this_property": ["HSE06 single point with band energies (7 atoms, 100 k-points, bands at 11 k-points): 23 s on 16 vCPUs (AMD EPYC).", "r²SCAN+rVV10 single point with independent-particle optics (7 atoms, 120 k-points, 60-point k-mesh for the optics, 68 bands, k·p interpolation between the k-points): 49 s on 4 vCPUs (AMD EPYC).", "r²SCAN+rVV10 single point with independent-particle optics (7 atoms, 120 k-points, 1 k-point for the optics, 16 empty bands): 37 s on 4 vCPUs (AMD EPYC).", "Together these used 12 vCPU-minutes."]}}